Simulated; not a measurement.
{"formula": "Rb2NaAl6F21", "space_group": "C2", "property": "point defect", "of": {"defect": "Mg on Al's site", "site": ["Al", "4c", 0.1867, 0.7162, 0.3069]}, "method": {"name": "r²SCAN supercell at one k-point, searched from several starting structures in PBEsol, corrected for its size, and set against HSE06's band edges", "program": "VASP 6.6.1, with our DFT code for the band edges and the permittivity, and pydefect 0.10.1 for the correction", "known_error": "Twenty-four acceptors' levels were 0.26 eV from measured ones on average, and mostly too deep; formation energies were 0.5 eV off for Schottky and Frenkel pairs, nearly all in halides, and a like calculation of neutral oxygen vacancies was 0.8 eV off."}, "notes": ["Only the nearest neighbours are listed, so longer bonds may be left out.", "The remaining notes are on the crystal's structure and ground state.", "The gap of a halide in r²SCAN is typically 25 to 35% too narrow, by our tests."], "caution": "Some of these results are doubtful; see the notes after them.", "values": {"stable_charges": null, "transition_levels": null, "formation_energy_with_fermi_level_at_valence_band_top_eV": null, "formation_energy_with_fermi_level_in_mid_gap_eV": null}, "structure": {"cell": {"a": 12.044, "b": 6.976, "c": 10.148, "beta": 113.19}, "sites": [["Rb", "4c", 0.1369, 0, 0.9066], ["Na", "2a", 0, 0.4787, 0], ["Al", "4c", 0.0635, 0.4653, 0.6909], ["Al", "4c", 0.1867, 0.7162, 0.3069], ["Al", "4c", 0.1867, 0.2156, 0.3099], ["F", "2b", 0, 0.5127, 0.5], ["F", "4c", 0.0347, 0.6492, 0.2863], ["F", "4c", 0.0525, 0.2841, 0.3395], ["F", "4c", 0.1076, 0.224, 0.1252], ["F", "4c", 0.1231, 0.4226, 0.8757], ["F", "4c", 0.1454, 0.9649, 0.3118], ["F", "4c", 0.1401, 0.7172, 0.12], ["F", "4c", 0.1603, 0.2835, 0.6642], ["F", "4c", 0.1754, 0.6498, 0.7119], ["F", "4c", 0.2305, 0.7047, 0.4989], ["F", "4c", 0.2308, 0.4658, 0.3133]], "relaxed_in": "r²SCAN", "starting_structure": "a calculated one from the Open Quantum Materials Database"}, "ground_state": {"method": "r²SCAN", "program": "our DFT code", "energy_above_hull_meV_per_atom": 1, "magnetic_order": "none"}, "notes_on_the_results": {"notes": ["By its imaginary polar vibration the perfect crystal would distort at 0 K, and these numbers are for the undistorted form.", "Charges from +1 to −1 were calculated, in a supercell of 90 atoms whose images lie 10.1 Å apart. There, at one mean-value k-point, away from Γ, VASP relaxed eleven defect structures with PBEsol, and then, with r²SCAN, the best at each charge that the defect held. A relaxation stops, often at its first step in the second functional, once it is predicted to gain under 4 meV more in the first or 8 meV in the second, and that gain is counted. One that runs out of steps may have up to 50 meV left. The size correction (after Kumagai and Oba) uses a static permittivity taken as 4.8 to 11.7 by axis. In our DFT code's perturbation theory with r²SCAN a polar vibration is imaginary, at 25i cm⁻¹, so the crystal has no static permittivity of its own, and that vibration is taken as real and very soft. Of three sites it is on the one that is lowest at a charge of −1, by 0.06 and 0.12 eV in PBEsol. Its other charges were started only there, and on another site its levels may differ.", "The band edges are HSE06's, by our DFT code, 9.6 eV apart. Aligned by the mean electrostatic potential, HSE06's valence-band top lies 1.14 eV below r²SCAN's, and its conduction-band bottom 0.19 eV above r²SCAN's, whose gap is 8.24 eV with the supercell's settings. Unless it is said below, a deep level stays put while those edges move, so its depth changes by that edge's shift.", "The defect's levels aren't settled, since at a charge of +1 a run didn't finish or didn't settle.", "The study goes on without counting those runs of the defect, so none of the numbers below is settled. As the Fermi level rises through the gap, the defect's charge goes from 0 to −1. (0/−1) lies 3.54 eV above the valence-band top and 6.03 eV below the conduction-band bottom: its hole traps itself on a single F (one with 1 Mg, 1 Na and 2 Rb neighbours). That comes from the closed shell's own orbital, counted from the band edge, which avoids the self-interaction that spreads such a carrier. This level moves with that edge, so HSE06's shift is no part of its depth. A missing state could only deepen the acceptor level.", "At a charge of −1, it has 6 F at 1.93 to 1.96 Å, where Al had 6 F at 1.75 to 1.82 Å. At a charge of 0 the defect has the trapped hole. 96% of its orbital is on one F. The F's bond to Mg, of 1.93 Å, lengthens by 0.34 Å, its bond to Na, of 2.24 Å, lengthens by 0.16 Å, and its 2 bonds to Rb, of 2.76 to 2.96 Å, lengthen by between 0.21 and 0.54 Å. The F moves 0.26 Å relative to those neighbours.", "Formation energy, not settled: −0.98 eV with the Fermi level in mid-gap (0.27 eV at the valence-band top and −5.76 eV at the conduction-band bottom), under the conditions of growth that favour the defect most, with chemical potentials, counted from the elements at 0 K, of −9.38 eV for Mg and −12.21 eV for Al, in equilibrium with F₂ gas at 1000 K and 1 bar, solid AlF₃ from the Materials Project, solid Rb₂NaAl₃F₁₂ from the Materials Project, solid Na₅Al₃F₁₄ from the Materials Project and solid RbMgAlF₆ from the Materials Project. Where the energy is below zero, the defect would form until it had moved the Fermi level. These energies put the crystal 1 meV per atom above its competing phases of other formulas, which is within the functional's error, so it is taken as level with them, which narrows the chemical potentials' range or fixes them.", "At a charge of 0 the defect can capture an electron from the conduction-band bottom, which frees 6.03 eV. Its luminescence isn't settled, since its levels aren't, so these numbers are only for information. The atoms then move, by 6.2 amu^½ Å in mass-weighted distance, and give 1.92 eV to phonons, so the emission peaks at 4.11 eV. Of that relaxation, 0.67 eV is the correction for the cell's size, mostly for the ions' polarisation beyond it. The motion and its forces are only those within the cell. By the forces that set off that motion, the phonons' mean energy is 41 meV, and so the Huang–Rhys factor is 47. That makes the band 0.66 eV wide at half its height in the cold, and 0.81 eV at 300 K. The two states' parabolas cross 2.2 eV up, which is the classical barrier to capture without light. Any error in HSE06's gap passes into these energies.", "At a charge of +1 at least one starting structure didn't settle, or rearranged the whole cell, and is left out."]}, "run_times": {"this_property": ["Our DFT code, r²SCAN single point (30 atoms, 24 k-points): 16 s on 4 vCPUs (Intel Xeon).", "Our DFT code, HSE06 single point with band energies (30 atoms, 15 k-points, bands at 1 k-point): 95 s on 16 vCPUs (Intel Xeon).", "Our DFT code, r²SCAN single point with band energies (30 atoms, 63 k-points, bands at 4 k-points): 8 s on 16 vCPUs (AMD EPYC).", "Our DFT code, r²SCAN DFPT Γ-point phonons, permittivity and Born charges with their ground state (30 atoms, 24 k-points, further k-points of its own for the field's response): 1.7 min on 16 vCPUs (Intel Xeon).", "pydefect, finite-size charge corrections, 19 runs: 2 to 3 s each on 4 vCPUs, summing to 41 s.", "Its runs, timed or not, include those on the perfect crystal, and any on an element, but not those behind its hull of competing phases."]}}